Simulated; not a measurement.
{"formula": "GaAsSeS3", "space_group": "P1", "property": "lattice thermal conductivity", "of": {"temperature_K": 300}, "method": {"name": "the phonons' Boltzmann equation with three-phonon, four-phonon and isotope scattering, and wave-like tunnelling between branches, on forces from r²SCAN+rVV10", "program": "The DFT code, phono3py 4.13 and FourPhonon 1.3, with our own scripts for the force constants", "known_error": "In our test of r²SCAN near 300 K on 44 crystals that are bonded in three dimensions, it lay typically 13% above single crystals' measured values and 50% above polycrystals', and one in ten was off by a factor of 2."}, "notes": ["Se and S are ordered here on sites with like surroundings, over which a real sample may mix them at random. The conductivity is the ordered model's. Scattering by disorder is left out, so the disordered alloy's may be several times lower, above all where it mixes unlike masses.", "The conductivity is a mean over directions, for the perfect lattice as it is at 0 K, whether or not that survives to this temperature.", "The force constants were fitted to the forces in 296 randomly displaced supercells, with Born charges found by perturbation theory with r²SCAN.", "The strongest bonds set the cubic forces' share, which says little of a loosely held atom.", "The carriers' medians are weighted by the heat that each mode carries, and that of the free path needn't be the product of the other two. These medians follow whichever modes still carry the heat, so more scattering can raise them.", "Branches are counted from the lowest at each wavevector.", "The phonons' mesh has 2,197 wavevectors, and a listed mode's share of the heat is that of all its equivalent wavevectors together. The modes nearest Γ also stand for the longer waves that the mesh misses, so their shares, and those of the lowest frequencies, depend on the mesh.", "Tunnelling between branches is in the conductivity, and is left out of the shares of the heat and of the medians.", "The grains' walls are taken to scatter every phonon. The values by axis within one grain include tunnelling.", "An element's sites are numbered in the order in which the structure lists them.", "Wavevectors q are in the reciprocal axes of the conventional cell.", "The remaining notes are on the crystal's structure and ground state.", "The gap in r²SCAN+rVV10 is typically 20 to 30% too narrow, by our tests."], "values": {"conductivity_W_per_m_K": 4.1, "conductivity_by_axis_W_per_m_K": {"a": 3.2, "b": 3.3, "c": 4.3}, "principal_conductivities_W_per_m_K": [3.2, 3.2, 5.8], "isotopically_pure_conductivity_W_per_m_K": 4.1, "conductivity_in_100_nm_grains_W_per_m_K": 2.7, "conductivity_by_axis_within_one_100_nm_grain_W_per_m_K": {"a": 2.2, "b": 2.3, "c": 2.8}, "frequency_below_which_heat_is_carried_in_100_nm_grains_cm-1": {"50%": 50, "90%": 115}, "percent_of_heat_by_the_lowest_three_branches_in_100_nm_grains": 78, "lattice_thermal_diffusivity_mm2_per_s": 2.6, "isochoric_heat_capacity_MJ_per_m3_K": 1.54, "heat_carriers": {"median_free_path_nm": 36, "median_speed_km_per_s": 2.1, "median_lifetime_ps": 16, "percent_of_heat_capacity_that_carries_half_the_heat": 1.7}, "frequency_below_which_heat_is_carried_cm-1": {"50%": 42, "90%": 96}, "percent_of_heat_by_frequency_cm-1": {"0 to 20": 13, "20 to 40": 33, "40 to 60": 29, "60 to 80": 11, "80 to 100": 5, "100 to 120": 3, "120 to 140": 2, "over 140": 4}, "percent_of_heat_by_branch": {"1": 33, "2": 27, "3": 25, "4": 4, "5": 3, "6": 3, "7 to 18": 6}, "modes_that_carry_the_most_heat": [{"branch": 3, "at": "q = (0, 0, 1/13)", "equivalent_wavevectors": 2, "frequency_cm-1": 21, "speed_km_per_s": 3.6, "lifetime_ps": 120, "percent_of_heat": 1.7}, {"branch": 3, "at": "q = (0, 1/13, 0)", "equivalent_wavevectors": 2, "frequency_cm-1": 21, "speed_km_per_s": 4.0, "lifetime_ps": 67, "percent_of_heat": 1.3}, {"branch": 1, "at": "q = (1/13, 0, −1/13)", "equivalent_wavevectors": 2, "frequency_cm-1": 9, "speed_km_per_s": 2.4, "lifetime_ps": 150, "percent_of_heat": 1.1}, {"branch": 1, "at": "q = (1/13, 0, 0)", "equivalent_wavevectors": 2, "frequency_cm-1": 10, "speed_km_per_s": 2.7, "lifetime_ps": 110, "percent_of_heat": 1.0}, {"branch": 3, "at": "q = (1/13, 0, −1/13)", "equivalent_wavevectors": 2, "frequency_cm-1": 22, "speed_km_per_s": 4.1, "lifetime_ps": 44, "percent_of_heat": 0.9}, {"branch": 3, "at": "q = (0, 1/13, −1/13)", "equivalent_wavevectors": 2, "frequency_cm-1": 23, "speed_km_per_s": 4.2, "lifetime_ps": 42, "percent_of_heat": 0.9}, {"branch": 3, "at": "q = (1/13, 0, 0)", "equivalent_wavevectors": 2, "frequency_cm-1": 23, "speed_km_per_s": 4.2, "lifetime_ps": 40, "percent_of_heat": 0.9}, {"branch": 2, "at": "q = (0, 1/13, −1/13)", "equivalent_wavevectors": 2, "frequency_cm-1": 13, "speed_km_per_s": 2.7, "lifetime_ps": 96, "percent_of_heat": 0.8}], "heat_capacity_weighted_anharmonic_linewidth_percent_of_frequency": 1.1, "cubic_forces_at_classical_thermal_displacements_percent_of_harmonic": 17, "four_phonon_percent_of_heat_carrying_phonons_scattering": 13, "tunnelling_percent_of_conductivity": 1}, "structure": {"cell": {"a": 5.546, "b": 5.633, "c": 6.05, "alpha": 116.63, "beta": 117.24, "gamma": 90.12}, "sites": [["Ga", "1a", 0, 0, 0], ["As", "1a", 0.2551, 0.761, 0.5051], ["Se", "1a", 0.8611, 0.3949, 0.2396], ["S", "1a", 0.1485, 0.1177, 0.7575], ["S", "1a", 0.3689, 0.8701, 0.2549], ["S", "1a", 0.6107, 0.645, 0.7554]], "relaxed_in": "r²SCAN+rVV10", "starting_structure": "a calculated one from the Open Quantum Materials Database"}, "ground_state": {"method": "r²SCAN+rVV10", "program": "dft", "energy_above_hull_meV_per_atom": 87, "magnetic_order": "none"}, "notes_on_the_results": {"notes": ["The direction of the lowest principal value lies 8° from a.", "The conductivity would be 17% higher without four-phonon scattering, and 1% lower in the relaxation-time approximation.", "Our own correction for the longest sound waves, which phono3py's mesh samples poorly, gives 9% of the conductivity.", "By the fitted force constants, the lowest optical mode at Γ is 71 cm⁻¹, with 56% of its kinetic energy on Se, 28% on S (17% on S2) and 11% on Ga; and the lowest mode of the waves that double the cell, at q = (0, 1/2, 1/2), is 36 cm⁻¹, with 35% of its kinetic energy on Se, 23% on Ga, 21% on S (11% on S3) and 21% on As. Under 40 cm⁻¹ the fit can be off by tens of cm⁻¹, and can hide a weak instability. A mode can be low because its atoms are heavy, so these shares needn't show which atom is held most loosely.", "A separate calculation of its harmonic spectrum, by frozen waves, found no imaginary mode at its own wavevectors."]}, "run_times": {"this_property": ["Drawing of randomly displaced supercells: 1 s on 4 vCPUs (AMD EPYC).", "r²SCAN+rVV10 single point, 92 runs: from 5 s to 25 s (both of those: 30 atoms, 9 k-points) on 16 vCPUs, summing to 13 min.", "r²SCAN+rVV10 single point, 208 runs: from 13 s (18 atoms, 12 k-points) to 30 s (30 atoms, 2×2×2 k-mesh) on 4 vCPUs (Intel Xeon), summing to 73 min.", "r²SCAN DFPT permittivity and Born charges with their ground state (6 atoms, 5×5×5 k-mesh, further k-points of its own for the field's response): 20 s on 16 vCPUs (AMD EPYC).", "phono3py and FourPhonon, phonon Boltzmann transport with three-phonon scattering and randomly sampled four-phonon processes, after a fit of force constants to given forces (6 atoms, 2,197 three-phonon q-points): 8.6 min on 16 vCPUs (Intel Xeon).", "Together these used 11 vCPU-hours."]}}